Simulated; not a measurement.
{"material": "amorphous Ge₈₄Pb₁₆ oxide", "nominal_atomic_percent": {"Ge": 29.58, "O": 64.79, "Pb": 5.63}, "how_its_cells_were_made": "The learned potential PET-MAD-S 1.6 cooled 6 melts of about 100 atoms (starting temperature 3100 to 3700 K) at 69 to 80 K/ps, with its pressure corrected to DFT's, to 45% of their starting temperature, and then to 300 K in a few ps. VASP, in r²SCAN+rVV10 without spin, then relaxed each glass's atoms and volume at 0 K. Springs kept the hot anions from pairing. So fast a quench leaves more disorder than a real glass has, and the composition may really crystallise or unmix.", "cell": "Number 6 of 6. One cell's values scatter about the glass's.", "atoms_in_the_cell": {"Ge": 29, "O": 64, "Pb": 6}, "structure": {"method": "A learned potential's quench, last relaxed in r²SCAN+rVV10 by our DFT code.", "cubic_cell_side_angstrom": 11.515, "positions_angstrom": {"Ge": [[0.76, 4.79, 6.8], [0.61, 11.51, 4.96], [6.27, 2.1, 5.4], [8.87, 6.81, 2.75], [7.85, 9.47, 9.75], [11.43, 5.73, 4.19], [10.89, 0.15, 1.75], [4.55, 3.74, 2.79], [9.67, 9.08, 0.71], [6.02, 2.28, 0.03], [3.34, 6.57, 6.25], [6.15, 6.3, 3.77], [0.42, 7.12, 11.37], [3.22, 1.39, 4.39], [1.41, 7.26, 8.54], [5.49, 8.64, 5.35], [2.19, 10.8, 2.14], [7.94, 6.46, 8.83], [5.99, 5.19, 6.53], [3.71, 0.33, 11.28], [1.58, 8.56, 4.32], [9.02, 1.81, 11.2], [10.09, 8.51, 7.74], [8.5, 9.22, 5.13], [9.18, 0.7, 4.3], [0.18, 2.42, 8.56], [9.96, 4.54, 10.25], [2.12, 3.04, 11.08], [1.67, 4.98, 1.77]], "O": [[1.09, 9.89, 5.4], [0.29, 8.54, 8.06], [1.04, 2.09, 10.07], [9.26, 7.46, 1.2], [7.1, 8.89, 6.09], [3.38, 10.51, 0.84], [7.01, 5.61, 5.15], [3.38, 4.71, 1.53], [10.2, 0.61, 0.14], [0.97, 11.4, 0.9], [10.48, 3.67, 8.81], [3.02, 4.15, 10.06], [0.98, 3.84, 0.63], [0.57, 5.77, 8.23], [6.56, 5.76, 8.07], [3.0, 7.74, 4.9], [9.98, 5.53, 3.17], [4.47, 1.58, 5.59], [3.32, 0.07, 3.27], [11.23, 0.82, 8.2], [3.15, 1.91, 0.42], [9.87, 9.3, 6.2], [7.32, 5.99, 2.48], [7.3, 7.8, 9.74], [6.92, 10.6, 8.89], [8.38, 5.2, 9.94], [10.87, 5.94, 10.68], [8.33, 1.68, 9.66], [1.07, 4.71, 3.36], [0.61, 0.06, 3.2], [2.92, 7.42, 7.75], [1.11, 6.6, 1.36], [9.75, 3.4, 0.04], [6.69, 0.75, 6.46], [4.73, 5.32, 3.6], [8.78, 7.91, 4.05], [10.94, 4.89, 5.67], [8.12, 2.03, 4.71], [1.94, 5.55, 5.78], [5.44, 0.65, 11.39], [5.56, 3.52, 1.3], [8.32, 9.81, 11.41], [8.31, 10.71, 4.24], [1.8, 1.18, 5.43], [1.75, 7.38, 10.25], [7.61, 1.95, 0.78], [9.78, 1.23, 2.72], [1.26, 3.21, 7.39], [5.65, 3.28, 10.18], [0.2, 7.45, 4.31], [5.83, 8.01, 3.72], [4.56, 10.01, 5.66], [10.52, 0.55, 5.43], [5.08, 7.09, 6.15], [10.16, 10.07, 2.04], [9.46, 9.58, 8.96], [4.22, 4.98, 6.84], [3.06, 0.1, 9.7], [1.86, 9.15, 2.71], [3.17, 2.85, 3.4], [11.14, 8.69, 11.31], [5.95, 2.87, 3.74], [6.29, 3.42, 6.62], [9.28, 6.95, 7.79]], "Pb": [[4.12, 3.01, 8.19], [4.98, 11.19, 7.48], [0.81, 11.02, 9.91], [4.77, 5.22, 11.1], [8.65, 0.49, 7.83], [8.09, 3.38, 2.72]]}}, "density": {"method": "The volume that VASP's r²SCAN+rVV10 gave after the learned potential's quench.", "known_error": "It was 4% from the measured density (root mean square) in 45 oxide glasses and dense films.", "g_per_cm3": 4.76}, "thermal_conductivity": {"method": "Calculated by the harmonic theory of Allen and Feldman, in r²SCAN+rVV10 without spin, by our plane-wave PAW DFT code. That relaxed the cell's atoms again at its volume, to 0.003 eV/Å, and found its force constants by perturbation theory, at 500 eV and Γ. They were interpolated to 4×4×4 wavevectors, with the long-ranged forces of the Born charges. A mode's diffusivity sums its couplings to the others by the heat flux, and we gave that sum's delta function a Gaussian's standard deviation of 1 meV, which is four spacings of the lower half of the modes. The modes have Bose–Einstein statistics, and the structure is frozen at every temperature. Anharmonicity, the long free paths of sound waves, any electrons' heat and a film's interfaces are left out.", "known_error": "It usually reads low, and it failed its check on films. For about 55 bulk oxide glasses at room temperature, it gave a median 0.8 of the measured value, and 0.65 to 1.1 for eight in ten. About a quarter of those were measured as diffusivities, which we multiplied by our own heat capacities. For 19 oxide and nitride films the median was 0.8 too, but that range was 0.5 to 1.6, and it predicted the changes between one laboratory's films no better than assuming none. In–Zn and In–Ga–Zn oxides read 0.45 to 0.75, and no oxide of Hf or Zr could be checked. Other temperatures are nearly unchecked, and the cold values can be much lower still, as Si₃N₄'s was at 100 K.", "at_300_k_w_per_m_k": 0.515, "along_x_y_and_z_at_300_k_w_per_m_k": [0.553, 0.491, 0.501], "by_temperature_w_per_m_k": {"100 K": 0.319, "150 K": 0.403, "200 K": 0.454, "250 K": 0.489, "300 K": 0.515, "400 K": 0.548, "500 K": 0.567, "600 K": 0.579}}, "dielectric_response": {"method": "Perturbation theory in r²SCAN+rVV10 by our DFT code, on a shifted 2×2×2 mesh, with the ions' part from the harmonic modes at Γ. One soft mode can dominate that part in a cell.", "known_error": "These weren't themselves checked against measurements. In 356 oxide cells both constants were a median 2% above those of a method in VASP, whose static constant erred by about 25% against measured oxides. That one was 1.6 to 1.8 times too high for five of nine films with much La or Zr, and only 0.4 to 0.6 of the four highest measured constants, those of Nb₂O₅, SrTa₂O₆, LaLuO₃ and a bismuth borate.", "electronic_dielectric_constant": 3.11, "static_dielectric_constant": 8.8, "mean_born_charges_e": {"Ge": 3.38, "O": -1.8, "Pb": 2.82}}, "run_times": ["r²SCAN+rVV10 relaxation, perturbation theory with a field and Allen–Feldman sums in our DFT code (99 atoms): 692 s on 16 vCPUs (AMD EPYC)."]}